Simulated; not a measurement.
{"step": "Rh(CH2CHCH2)* → Rh(CH2CHCH)* + H*", "face": "Rh(111)", "about": "Part of a network of reactions for the thermal atomic layer deposition of Rh on itself. The slab was cut from the crystal at rev-vdW-DF2's lattice (a = 3.811 Å), and is 6.6 Å thick, with its lowest 50% of atoms held. In rev-vdW-DF2's tests of this slab with Cl, CO and an adatom, a finer k-mesh than the energies' moved an energy of adsorption by up to 0.01 eV (0.6%), a wider cell (where the site was the same) by 0.04 eV (2.1%), and more held layers by 0.06 eV (3.0%), where the percentages are of those energies' mean size. The clean slab has no moment in rev-vdW-DF2, but r²SCAN+rVV10 has a magnetic state that is 3 meV an atom lower, which isn't used.", "method": "Plane-wave PAW DFT in our DFT code. rev-vdW-DF2 made the structures and vibrations, from starts that learned potentials proposed, and r²SCAN+rVV10, optB88-vdW and RPBE are single points on those structures. optB88-vdW is close kin to rev-vdW-DF2, so their agreement shows little, and RPBE has no dispersion, so it binds large fragments too weakly. A star marks what is adsorbed. Each fragment is alone in its cell on a clean face, where a film that grows is crowded and rough. Energies are electronic, with no zero-point energy unless they say so. The slab is Rh64, with its lowest 32 atoms held, in a cell of 1.01 nm² by 25 Å, with a dipole correction. Its k-mesh is 2×2 shifted for structures and 3×3 shifted for energies, which are extrapolated from a Gaussian smearing of 0.2 eV. Each energy had a search for lower electronic states. rev-vdW-DF2's also tested for a magnet, and the other methods have spin only where it found one. Wavenumbers are with the slab held still, so by the reduced mass the stretch of a bond to one of its atoms is too low, by up to about half where that atom is much the lighter. Reactants and products are each at their lowest found, and apart, from runs that aren't among those timed here. Atoms count as bonded within 1.22 times the sum of their covalent radii plus 0.1 Å, and hollows of different stacking aren't told apart.", "search": "The learned potential PET-MAD began 18 scans and 40 guesses with the bonds half made, and refined the lowest, which it also tried at 24 other places. Another learned potential climbed from 32 copies of the lowest tops. DFT tried 4 of the lowest paths, and a lower one may exist. Moves between sites and conformers are taken to be faster than the step. One calculator jumped between all these structures, which is the likely cause of any warning on its trajectory's energy.", "known_errors": ["Against 15 barriers of small molecules on Ru, Rh, Ir and NiAl, derived from measurements (three are those of functionals that match molecular beams, one of them RPBE), the mean absolute error was 0.41 eV (46% of the mean size) in rev-vdW-DF2, 0.50 (55%) in r²SCAN+rVV10, 0.35 (39%) in optB88-vdW and 0.16 (18%) in RPBE. On average rev-vdW-DF2 put the 7 from the gas 0.56 eV (77%) too low, the 5 splittings on the surface 0.29 eV (31%) too low and the 3 recombinations 0.28 eV (22%) too high. In rev-vdW-DF2, 29 differences between them of over 0.2 eV (0.87 on average) were 58% off, and 86% had the right sign. So rev-vdW-DF2 missed our pass mark (0.2 eV and 25%, with differences under 50% off and 85% right in sign). RPBE met it. Trends between faces are barely tested. No measured case had a halogen, a precursor or a large ligand, or was on Mo or a silicide.", "In all 26 whole reactions that were checked against tabulated enthalpies (of metal halides, carbonyls and RuO₄), all four methods put the way from the gaseous precursor to the film too far uphill, by a mean 1.6 to 1.9 eV a molecule (47% to 57% of the mean size). Their spread doesn't show this error, and how it's shared among the steps is unknown.", "A random 162 steps were searched again on PET-MAD alone, about three times as hard and from another seed. In rev-vdW-DF2 its top was over 0.1 eV lower (about 14% of a typical barrier) in 24, and that much higher in 11. Only 10 of the lower ones were converged saddles that lead to the products, and those were at most 0.5 eV lower.", "As a test of the program alone, VASP made r²SCAN+rVV10 single points on the same structures for 1099 steps of smaller fragments without spin. Its barriers differed from our DFT code's by a mean 0.004 eV (0.6% of their mean size), and by at most 0.03."], "outcome": "The top is a saddle that was converged on DFT's forces, with a negative curvature along its mode. DFT relaxations from its two sides gave the structures before and after it. Those could stop at 0.05 eV/Å, so either may be a shelf and no true minimum.", "top_above_the_reactants_eV": {"rev-vdW-DF2": 0.58, "r²SCAN+rVV10": 0.49, "optB88-vdW": 0.71, "RPBE": 1.08, "range": "0.59 eV, 83% of their mean size (0.22 eV without RPBE)"}, "reaction_energy_eV": {"rev-vdW-DF2": -0.21, "r²SCAN+rVV10": -0.37, "optB88-vdW": -0.09, "RPBE": 0.32, "range": "0.69 eV, 279% of their mean size (0.28 eV without RPBE)", "signs": "differ, but only by RPBE's"}, "rates": {"about": "By transition-state theory, at kT/h over the highest in free energy of the top and the two sides, with no tunnelling, diffusion or count of equivalent paths. Where two fragments meet, a constant is per site, and is to be multiplied by both coverages. The adsorbate's atoms vibrate harmonically on a rigid slab, with imaginary modes and those under 50 cm⁻¹ raised to that, which understates the entropy of what is loosely bound.", "°C": [200, 300, 400], "forward": {"rev-vdW-DF2_zero_point_change_to_the_top_eV": -0.2, "rev-vdW-DF2_prefactor_over_the_top_at_300_°C_per_s": "4.6e+11", "log10_rate_constant_per_s": {"rev-vdW-DF2": [7.5, 8.3, 8.8], "r²SCAN+rVV10": [8.5, 9.1, 9.5], "optB88-vdW": [6.2, 7.2, 7.9], "RPBE": [2.2, 3.9, 5.1], "range": [6.3, 5.2, 4.4], "range_without_RPBE": [2.3, 1.9, 1.6]}}, "backward": {"rev-vdW-DF2_zero_point_change_to_the_top_eV": -0.04, "rev-vdW-DF2_prefactor_over_the_top_at_300_°C_per_s": "7.4e+12", "log10_rate_constant_per_s": {"rev-vdW-DF2": [4.8, 6.3, 7.3], "r²SCAN+rVV10": [4.0, 5.6, 6.8], "optB88-vdW": [4.7, 6.2, 7.2], "RPBE": [5.1, 6.5, 7.5], "range": [1.1, 0.9, 0.7], "range_without_RPBE": [0.8, 0.7, 0.5]}}}, "in_rev-vdW-DF2": {"apart": {"Rh(CH2CHCH2)*": "Rh to 3 Rh", "Rh(CH2CHCH)*": "Rh to 3 Rh; C to 1 Rh (×3)", "H*": "H to 3 Rh"}, "along_the_path": {"before": {"eV_against_the_top_on_the_structures_mesh": -0.47, "parting_C2–H4_Å": 1.1, "bonded": "Rh to 3 Rh; C to 1 Rh (×2)"}, "top": {"eV_against_the_top_on_the_structures_mesh": 0.0, "parting_C2–H4_Å": 1.62, "bonded": "Rh to 4 Rh; C to 2 Rh; H to 1 Rh; C to 1 Rh"}, "after": {"eV_against_the_top_on_the_structures_mesh": -0.55, "parting_C2–H4_Å": 3.03, "bonded": "Rh to 4 Rh; C to 2 Rh; H to 3 Rh; C to 1 Rh"}}, "at_the_top": {"bonds_to_the_slab_Å": {"Rh1–Rh(s)": [2.42, 2.44, 2.78, 3.05], "C2–Rh(s)": [2.06, 2.11], "H4–Rh(s)": [1.61], "C5–Rh(s)": [2.15]}, "own_bonds_Å": {"C2–H3": 1.1, "C2–C5": 1.48, "C5–H6": 1.1, "Rh1–C7": 2.02, "C5–C7": 1.47, "C7–H8": 1.11, "C7–H9": 1.1}, "bader_charge_e": -0.12, "bader_charges_e": {"Rh1": 0.12, "C2": -0.21, "H3": 0.06, "H4": -0.0, "C5": -0.06, "H6": 0.04, "C7": -0.12, "H8": 0.03, "H9": 0.03}, "work_function_eV": {"clean": 5.43, "with_it": 4.59}, "d_band_centre_of_the_bonded_atoms_when_clean_eV": -1.77, "largest_move_of_a_slab_atom_Å": 0.24, "wavenumbers_cm-1": "771i 78 110 146 181 206 284 394 409 480 505 565 633 815 851 895 955 1042 1100 1121 1279 1357 1898 2859 2915 2940 2963", "structure_Å": "Rh1 0.00 0.00 1.94; C2 -2.05 -3.27 1.70; H3 -2.26 -4.08 2.42; H4 -0.47 -3.60 1.78; C5 -2.20 -1.88 2.19; H6 -3.24 -1.64 2.47; C7 -1.19 -1.21 3.02; H8 -0.40 -1.88 3.42; H9 -1.62 -0.54 3.78; Rh(s) -1.94 -1.04 0.23; Rh(s) 0.83 -1.17 -0.01; Rh(s) -0.64 1.33 -0.01; Rh(s) 2.06 1.21 0.05; Rh(s) -3.29 -3.44 0.07; Rh(s) -0.60 -3.47 0.18"}}, "run_times": ["a search for a fragment's poses with the learned potential PET-MAD (73 atoms): 285 s on 16 vCPUs (AMD EPYC).", "a search for a step's saddles with the learned potential PET-MAD (73 atoms): 657 s on 16 vCPUs (AMD EPYC).", "rev-vdW-DF2 search for a saddle and its ends in our DFT code, with the learned potential PET-MAD choosing the steps, 2 runs (73 atoms): 477 to 570 s each on 16 vCPUs (AMD EPYC).", "rev-vdW-DF2 relaxation of a slab in our DFT code (64 atoms): 27 s on 16 vCPUs (AMD EPYC).", "rev-vdW-DF2 single point on a slab in our DFT code, with a search for lower electronic states, 3 runs (64 to 73 atoms): 18 to 264 s each on 16 vCPUs (AMD EPYC).", "r²SCAN+rVV10 single point on a slab in our DFT code, with a search for lower electronic states, 2 runs (64 to 73 atoms): 101 to 141 s each on 16 vCPUs (AMD EPYC).", "optB88-vdW single point on a slab in our DFT code, with a search for lower electronic states, 2 runs (64 to 73 atoms): 40 to 47 s each on 16 vCPUs (AMD EPYC).", "RPBE single point on a slab in our DFT code, with a search for lower electronic states, 2 runs (64 to 73 atoms): 29 to 67 s each on 16 vCPUs (AMD EPYC).", "searches for saddles and their ends with a learned potential, and not DFT (73 atoms): 17 s on one shared H100.", "rev-vdW-DF2 force constants of an adsorbate by finite differences in our DFT code, 2 runs (73 atoms): 269 to 399 s each on 16 vCPUs (AMD EPYC)."]}